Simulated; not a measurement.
{"material": "amorphous Ca₀.₈Hf₀.₂O₁.₂ on SiGe₃", "family": "amorphous insulators on silicon, germanium and other cubic channels", "design": {"channel": "SiGe3", "host": "Ca", "guest": "Hf", "share": 0.2, "nitrogen": 0}, "what": "one periodic stack of amorphous Ca₀.₈Hf₀.₂O₁.₂ and SiGe₃(001), with two interfaces", "formula": "Ca48Hf12Ge64O88Si24", "method": "A stack is periodic, with two abrupt interfaces on SiGe₃(001), and has no native oxide, interlayer, hydrogen or fixed charge. The insulator has just enough extra anions to take the electrons of the faces' cut bonds. The channel is an unstrained, ordered cell of eight atoms, and not a random alloy. The insulator was melted and quenched between the faces by the learned potential PET-MAD, with every mass set to 25 u, under restraints that keep the channel whole, its back bonds free of anions, the anions apart and the film unpolarised. Then r²SCAN relaxed it for up to about eight steps at one k-point, with the channel's inner planes held, and lined up the two sides by the potentials at their atoms. The insulator's edges are medians over 6 cells of the glass alone, which PET-MAD quenched and r²SCAN relaxed. They are from PBE0 with 1/ε∞ of exact exchange, in one snapshot of PET-MAD's zero-point and 300 K vibrations. The channel's edges are HSE06's at r²SCAN's lattice, with the valence edge raised as spin–orbit coupling raises r²SCAN's. The code is our DFT code, but for the channel's lattice and spin–orbit shift and the glass's ε∞, which are VASP's.", "check_against_measurements": {"summary": "This method failed its check, against internal photoemission from one group on 12 channels and photoemission from seven groups on silicon. Between channels, a change in the insulator's conduction edge over the channel's valence edge was 0.68 eV off (root mean square), where 0.5 was allowed and predicting no change gives 0.70. A change of insulator was 0.69 eV off for electrons, against 0.64, and 0.87 for holes, against 0.92. Without silica, both were about twice as far off as predicting no change. Against internal photoemission, the conduction edges of insulators other than silica lay 0.5 eV too low on silicon, on average, and 0.5 eV too high on germanium. Barriers for holes were 0.7 eV too high on average, and Al₂O₃'s and HfO₂'s on silicon 0.9 to 2.3 eV too high. Nine of the alloy channels weren't compared, SiGe among them. The channel's gap, which the barrier for electrons subtracts, is unchecked, as are the density, the permittivity and the bonds.", "properties": {}}, "caveats": ["The potential feels no long-range field, and it sets where the ions near the interface end up, and so the interface's dipole. Melting eight pairs again in r²SCAN moved their mean barriers by up to 0.7 eV, and the standard errors leave that out.", "A stack has a gap if r²SCAN gives it over 0.3 eV at its one k-point. The others are averaged in, and the mean is unsound if they are the majority.", "By our own rule, a cell is partly crystallised if its cations' strongest Bragg peak is over half a perfect crystal's. Glassy ones have 0.15 to 0.4 of it, and some lie between.", "The hybrid's gaps of these glasses can miss those of real films by about 2 eV either way. Silica's is 9.9 eV against a measured 8.9 (Afanas'ev and Stesmans, 2000)."], "this_stack": {"electron_barrier_ev": 1.957, "hole_barrier_ev": 2.45, "r2scan_gap_at_one_k_point_ev": 1.064}, "mean_of_all_stacks": {"electron_barrier_ev": 2.04, "hole_barrier_ev": 2.367, "percent_with_a_gap": 100.0}, "partly_crystallised": false, "strongest_bragg_peak_of_the_cations": 0.27, "mean_atom_of_the_channel_faces": {"bonds_to_insulator_anions": 2.0, "bonds_to_insulator_cations": 0.0, "bonds_along_the_face": 0.0, "share_with_under_four_bonds": 0.062}, "largest_force_left_ev_angstrom": 0.824, "quench_ps": 14.4, "structure_from_learned_potential": {"lattice_angstrom": [[11.229, 0.0, 0.0], [0.0, 11.229, 0.0], [0.0, 0.0, 34.71]], "sites_fractional": [["Ge", 0.9891, 0.9922, 0.4045], ["Ge", 0.2652, 0.2784, 0.4104], ["Ge", 0.0312, 0.5244, 0.4151], ["Ge", 0.2457, 0.7394, 0.4108], ["Ge", 0.5401, 0.0143, 0.4042], ["Ge", 0.7429, 0.2492, 0.3954], ["Ge", 0.4858, 0.4774, 0.399], ["Ge", 0.7868, 0.7604, 0.4045], ["Ge", 0.3739, 0.1227, 0.3697], ["Ge", 0.3686, 0.6254, 0.3641], ["Ge", 0.8808, 0.123, 0.3607], ["Ge", 0.8923, 0.6174, 0.3659], ["Si", 0.132, 0.3875, 0.3678], ["Si", 0.1342, 0.8769, 0.3676], ["Si", 0.6249, 0.3788, 0.3575], ["Si", 0.642, 0.8726, 0.3634], ["Si", 0.2516, 0.0007, 0.3266], ["Si", 0.2484, 0.5012, 0.324], ["Si", 0.7522, 1.0, 0.3226], ["Si", 0.7553, 0.5052, 0.3241], ["Ge", 0.0089, 0.2589, 0.3254], ["Ge", 0.0079, 0.7539, 0.3254], ["Ge", 0.4958, 0.2459, 0.3239], ["Ge", 0.5033, 0.7523, 0.3255], ["Ge", 0.1264, 0.1236, 0.2831], ["Ge", 0.3736, 0.3764, 0.2831], ["Ge", 0.1264, 0.6236, 0.2831], ["Ge", 0.3736, 0.8764, 0.2831], ["Ge", 0.6264, 0.1236, 0.2831], ["Ge", 0.8736, 0.3764, 0.2831], ["Ge", 0.6264, 0.6236, 0.2831], ["Ge", 0.8736, 0.8764, 0.2831], ["Ge", 0.0014, 0.9986, 0.2417], ["Ge", 0.2486, 0.2514, 0.2417], ["Ge", 0.0014, 0.4986, 0.2417], ["Ge", 0.2486, 0.7514, 0.2417], ["Ge", 0.5014, 0.9986, 0.2417], ["Ge", 0.7486, 0.2514, 0.2417], ["Ge", 0.5014, 0.4986, 0.2417], ["Ge", 0.7486, 0.7514, 0.2417], ["Ge", 0.3736, 0.1236, 0.2013], ["Ge", 0.3736, 0.6236, 0.2013], ["Ge", 0.8736, 0.1236, 0.2013], ["Ge", 0.8736, 0.6236, 0.2013], ["Si", 0.1264, 0.3764, 0.2013], ["Si", 0.1264, 0.8764, 0.2013], ["Si", 0.6264, 0.3764, 0.2013], ["Si", 0.6264, 0.8764, 0.2013], ["Si", 0.2486, 0.9986, 0.1618], ["Si", 0.2486, 0.4986, 0.1618], ["Si", 0.7486, 0.9986, 0.1618], ["Si", 0.7486, 0.4986, 0.1618], ["Ge", 0.0014, 0.2514, 0.1618], ["Ge", 0.0014, 0.7514, 0.1618], ["Ge", 0.5014, 0.2514, 0.1618], ["Ge", 0.5014, 0.7514, 0.1618], ["Ge", 0.1264, 0.1236, 0.1213], ["Ge", 0.3736, 0.3764, 0.1213], ["Ge", 0.1264, 0.6236, 0.1213], ["Ge", 0.3736, 0.8764, 0.1213], ["Ge", 0.6264, 0.1236, 0.1213], ["Ge", 0.8736, 0.3764, 0.1213], ["Ge", 0.6264, 0.6236, 0.1213], ["Ge", 0.8736, 0.8764, 0.1213], ["Ge", 0.0037, 0.9957, 0.0785], ["Ge", 0.2528, 0.2518, 0.0776], ["Ge", 0.0021, 0.5025, 0.0779], ["Ge", 0.2539, 0.746, 0.0821], ["Ge", 0.4985, 0.0049, 0.0812], ["Ge", 0.7475, 0.2554, 0.0812], ["Ge", 0.503, 0.5003, 0.0782], ["Ge", 0.7483, 0.7548, 0.078], ["Ge", 0.3833, 0.1272, 0.0372], ["Ge", 0.3614, 0.6159, 0.0391], ["Ge", 0.8713, 0.1296, 0.0423], ["Ge", 0.8735, 0.628, 0.0359], ["Si", 0.1389, 0.3873, 0.0374], ["Si", 0.1408, 0.8706, 0.041], ["Si", 0.6332, 0.3762, 0.0374], ["Si", 0.6276, 0.8946, 0.041], ["Si", 0.2772, 0.9743, 0.0006], ["Si", 0.206, 0.5, 0.9811], ["Si", 0.7297, 0.0393, 0.0005], ["Si", 0.7814, 0.4769, 0.995], ["Ge", 0.9924, 0.2653, 0.0034], ["Ge", 0.0313, 0.7351, 0.9983], ["Ge", 0.5159, 0.2471, 0.9934], ["Ge", 0.4846, 0.7729, 0.007], ["O", 0.2624, 0.6887, 0.8801], ["Hf", 0.9704, 0.5875, 0.6219], ["Ca", 0.0424, 0.3534, 0.6688], ["Ca", 0.3617, 0.9434, 0.5885], ["Ca", 0.739, 0.4883, 0.4731], ["O", 0.9269, 0.0606, 0.5954], ["O", 0.9495, 0.4027, 0.6105], ["Ca", 0.8935, 0.0289, 0.6616], ["O", 0.3909, 0.5479, 0.6557], ["Ca", 0.9495, 0.649, 0.8054], ["O", 0.6603, 0.902, 0.9064], ["O", 0.1082, 0.5667, 0.5763], ["Hf", 0.083, 0.0433, 0.5621], ["Ca", 0.9675, 0.2471, 0.4738], ["O", 0.5648, 0.7892, 0.6902], ["O", 0.8442, 0.7217, 0.894], ["Hf", 0.4928, 0.3673, 0.8583], ["O", 0.631, 0.5683, 0.7423], ["Ca", 0.7347, 0.4889, 0.5889], ["O", 0.0319, 0.7613, 0.6267], ["Ca", 0.9171, 0.8928, 0.7637], ["O", 0.2036, 0.0322, 0.9663], ["Ca", 0.2203, 0.0927, 0.6555], ["O", 0.0567, 0.9972, 0.6979], ["Ca", 0.2501, 0.2006, 0.9339], ["O", 0.3228, 0.5634, 0.9615], ["O", 0.814, 0.5902, 0.653], ["O", 0.7303, 0.5224, 0.9543], ["O", 0.4196, 0.0706, 0.6393], ["O", 0.0787, 0.5567, 0.6707], ["Ca", 0.3795, 0.9537, 0.4921], ["Ca", 0.5792, 0.112, 0.797], ["Hf", 0.6587, 0.8989, 0.7186], ["O", 0.001, 0.8071, 0.9545], ["O", 0.4389, 0.2629, 0.8106], ["O", 0.5382, 0.3953, 0.6005], ["O", 0.9244, 0.1999, 0.6959], ["O", 0.4943, 0.8963, 0.5408], ["Ca", 0.2895, 0.2983, 0.7554], ["O", 0.0253, 0.2111, 0.9566], ["Ca", 0.2705, 0.2109, 0.5122], ["O", 0.5111, 0.288, 0.7067], ["O", 0.1384, 0.6356, 0.4308], ["O", 0.9802, 0.7008, 0.745], ["Ca", 0.7261, 0.2402, 0.7115], ["O", 0.6582, 0.3195, 0.8693], ["O", 0.1947, 0.2522, 0.4541], ["Ca", 0.2443, 0.6715, 0.6502], ["Hf", 0.1191, 0.4, 0.8364], ["O", 0.0928, 0.5128, 0.8854], ["Ca", 0.8731, 0.8508, 0.5798], ["O", 0.6774, 0.8938, 0.5983], ["O", 0.5381, 0.9576, 0.4513], ["Hf", 0.7904, 0.8725, 0.8608], ["Ca", 0.8871, 0.9397, 0.4874], ["Ca", 0.9675, 0.55, 0.5279], ["O", 0.3509, 0.3711, 0.5443], ["O", 0.9673, 0.3182, 0.8546], ["O", 0.6766, 0.0049, 0.8397], ["O", 0.0186, 0.8966, 0.5371], ["O", 0.3341, 0.7871, 0.4492], ["Ca", 0.6837, 0.7411, 0.6404], ["O", 0.7237, 0.7966, 0.764], ["O", 0.8902, 0.3835, 0.9848], ["Hf", 0.6087, 0.7658, 0.5489], ["O", 0.1116, 0.5291, 0.8001], ["O", 0.6393, 0.1364, 0.9804], ["Ca", 0.147, 0.5532, 0.7339], ["O", 0.8871, 0.0142, 0.8866], ["O", 0.8078, 0.1216, 0.5056], ["Ca", 0.4316, 0.4878, 0.4905], ["O", 0.8674, 0.6461, 0.5753], ["Hf", 0.5214, 0.2948, 0.553], ["Ca", 0.5227, 0.5208, 0.9604], ["Ca", 0.6132, 0.0635, 0.6257], ["O", 0.823, 0.8541, 0.6943], ["Ca", 0.4107, 0.3545, 0.6523], ["Ca", 0.5127, 0.8803, 0.8589], ["Ca", 0.7014, 0.0948, 0.9021], ["O", 0.2931, 0.4286, 0.8539], ["O", 0.3865, 0.3778, 0.4264], ["O", 0.3248, 0.7476, 0.596], ["Ca", 0.8609, 0.2383, 0.5629], ["O", 0.4652, 0.4966, 0.9002], ["O", 0.3828, 0.005, 0.8238], ["Ca", 0.0024, 0.0122, 0.941], ["Hf", 0.3113, 0.1539, 0.8432], ["Ca", 0.6461, 0.2042, 0.4764], ["Ca", 0.428, 0.5707, 0.5916], ["Ca", 0.7042, 0.5836, 0.8768], ["Ca", 0.6534, 0.0272, 0.5381], ["O", 0.6944, 0.2625, 0.7731], ["Ca", 0.0103, 0.1111, 0.8419], ["O", 0.6528, 0.7482, 0.8443], ["O", 0.747, 0.8444, 0.5242], ["O", 0.785, 0.3104, 0.4402], ["O", 0.0103, 0.0608, 0.4487], ["O", 0.6323, 0.1439, 0.4139], ["Ca", 0.1496, 0.3687, 0.5833], ["O", 0.5699, 0.712, 0.9698], ["Hf", 0.627, 0.6613, 0.7922], ["O", 0.7431, 0.697, 0.448], ["O", 0.4801, 0.1508, 0.517], ["O", 0.6797, 0.0581, 0.6872], ["O", 0.5889, 0.3782, 0.5084], ["Ca", 0.7888, 0.3525, 0.8199], ["O", 0.5302, 0.6531, 0.5124], ["O", 0.2549, 0.7421, 0.7139], ["Ca", 0.4547, 0.1042, 0.7019], ["O", 0.1771, 0.116, 0.8801], ["O", 0.9721, 0.4778, 0.4594], ["Ca", 0.3402, 0.5869, 0.8088], ["O", 0.2104, 0.2862, 0.639], ["O", 0.1842, 0.2455, 0.8123], ["O", 0.1863, 0.401, 0.9463], ["O", 0.7782, 0.5548, 0.8158], ["Hf", 0.2813, 0.5349, 0.9018], ["O", 0.608, 0.6465, 0.5914], ["O", 0.4045, 0.224, 0.8872], ["O", 0.6555, 0.1894, 0.5765], ["O", 0.527, 0.9861, 0.7484], ["Ca", 0.5398, 0.3975, 0.761], ["O", 0.5511, 0.5417, 0.4397], ["Ca", 0.4413, 0.6331, 0.7132], ["Ca", 0.5458, 0.7425, 0.4545], ["O", 0.2466, 0.0248, 0.5339], ["O", 0.5336, 0.5082, 0.8212], ["Ca", 0.807, 0.6471, 0.7155], ["O", 0.2548, 0.1173, 0.7259], ["O", 0.0977, 0.599, 0.978], ["O", 0.3447, 0.4912, 0.753], ["O", 0.8841, 0.8785, 0.4217], ["Hf", 0.0632, 0.1468, 0.7318], ["Ca", 0.0482, 0.718, 0.8963], ["Ca", 0.3559, 0.8901, 0.7621], ["O", 0.8135, 0.981, 0.9687], ["O", 0.1065, 0.3264, 0.7323], ["O", 0.3791, 0.8801, 0.9867], ["O", 0.9325, 0.8373, 0.8261], ["Ca", 0.0568, 0.7975, 0.6916], ["O", 0.0733, 0.2186, 0.541], ["O", 0.4606, 0.7343, 0.7869], ["Ca", 0.9866, 0.3816, 0.921], ["Ca", 0.7523, 0.7901, 0.949], ["Ca", 0.1469, 0.7653, 0.5719], ["O", 0.8301, 0.4167, 0.5298], ["O", 0.1702, 0.9801, 0.6063], ["O", 0.9897, 0.0791, 0.7778]]}, "structure_after_r2scan": {"lattice_angstrom": [[11.229, 0.0, 0.0], [0.0, 11.229, 0.0], [0.0, 0.0, 34.71]], "sites_fractional": [["Ge", 0.9753, 0.9942, 0.4064], ["Ge", 0.2752, 0.2561, 0.405], ["Ge", 0.032, 0.5119, 0.4131], ["Ge", 0.2365, 0.7357, 0.4069], ["Ge", 0.5301, 0.0086, 0.4012], ["Ge", 0.7277, 0.2499, 0.3945], ["Ge", 0.4752, 0.4782, 0.3966], ["Ge", 0.7765, 0.7546, 0.403], ["Ge", 0.3765, 0.1147, 0.3635], ["Ge", 0.3614, 0.6239, 0.3612], ["Ge", 0.8734, 0.1252, 0.3617], ["Ge", 0.8891, 0.6126, 0.3662], ["Si", 0.1331, 0.3753, 0.3678], ["Si", 0.1242, 0.8798, 0.3683], ["Si", 0.6195, 0.3821, 0.3563], ["Si", 0.6371, 0.868, 0.3624], ["Si", 0.2458, 0.9956, 0.3248], ["Si", 0.2437, 0.4951, 0.3229], ["Si", 0.7493, 0.9988, 0.3225], ["Si", 0.7542, 0.5043, 0.3231], ["Ge", 0.0054, 0.2552, 0.325], ["Ge", 0.004, 0.7522, 0.3255], ["Ge", 0.4966, 0.2459, 0.3218], ["Ge", 0.5004, 0.7497, 0.3241], ["Ge", 0.1264, 0.1236, 0.2831], ["Ge", 0.3736, 0.3764, 0.2831], ["Ge", 0.1264, 0.6236, 0.2831], ["Ge", 0.3736, 0.8764, 0.2831], ["Ge", 0.6264, 0.1236, 0.2831], ["Ge", 0.8736, 0.3764, 0.2831], ["Ge", 0.6264, 0.6236, 0.2831], ["Ge", 0.8736, 0.8764, 0.2831], ["Ge", 0.0014, 0.9986, 0.2417], ["Ge", 0.2486, 0.2514, 0.2417], ["Ge", 0.0014, 0.4986, 0.2417], ["Ge", 0.2486, 0.7514, 0.2417], ["Ge", 0.5014, 0.9986, 0.2417], ["Ge", 0.7486, 0.2514, 0.2417], ["Ge", 0.5014, 0.4986, 0.2417], ["Ge", 0.7486, 0.7514, 0.2417], ["Ge", 0.3736, 0.1236, 0.2013], ["Ge", 0.3736, 0.6236, 0.2013], ["Ge", 0.8736, 0.1236, 0.2013], ["Ge", 0.8736, 0.6236, 0.2013], ["Si", 0.1264, 0.3764, 0.2013], ["Si", 0.1264, 0.8764, 0.2013], ["Si", 0.6264, 0.3764, 0.2013], ["Si", 0.6264, 0.8764, 0.2013], ["Si", 0.2486, 0.9986, 0.1618], ["Si", 0.2486, 0.4986, 0.1618], ["Si", 0.7486, 0.9986, 0.1618], ["Si", 0.7486, 0.4986, 0.1618], ["Ge", 0.0014, 0.2514, 0.1618], ["Ge", 0.0014, 0.7514, 0.1618], ["Ge", 0.5014, 0.2514, 0.1618], ["Ge", 0.5014, 0.7514, 0.1618], ["Ge", 0.1264, 0.1236, 0.1213], ["Ge", 0.3736, 0.3764, 0.1213], ["Ge", 0.1264, 0.6236, 0.1213], ["Ge", 0.3736, 0.8764, 0.1213], ["Ge", 0.6264, 0.1236, 0.1213], ["Ge", 0.8736, 0.3764, 0.1213], ["Ge", 0.6264, 0.6236, 0.1213], ["Ge", 0.8736, 0.8764, 0.1213], ["Ge", 0.0028, 0.9956, 0.0786], ["Ge", 0.251, 0.2496, 0.0779], ["Ge", 0.9959, 0.5017, 0.0792], ["Ge", 0.2473, 0.7469, 0.0806], ["Ge", 0.4963, 0.0053, 0.0807], ["Ge", 0.7489, 0.254, 0.0809], ["Ge", 0.5055, 0.4944, 0.0783], ["Ge", 0.7475, 0.7533, 0.078], ["Ge", 0.3762, 0.1229, 0.0358], ["Ge", 0.3849, 0.6341, 0.0395], ["Ge", 0.87, 0.1252, 0.0408], ["Ge", 0.8651, 0.6193, 0.0355], ["Si", 0.123, 0.3792, 0.0393], ["Si", 0.1329, 0.8697, 0.0389], ["Si", 0.6264, 0.3665, 0.0368], ["Si", 0.6276, 0.8939, 0.0407], ["Si", 0.2691, 0.9711, 0.9983], ["Si", 0.1968, 0.4957, 0.9885], ["Si", 0.7262, 0.0348, 0.0003], ["Si", 0.7668, 0.47, 0.9945], ["Ge", 0.9808, 0.2639, 0.0007], ["Ge", 0.0195, 0.7293, 0.9992], ["Ge", 0.5092, 0.2415, 0.9918], ["Ge", 0.4894, 0.785, 0.0026], ["O", 0.2048, 0.6686, 0.8866], ["Hf", 0.9105, 0.5762, 0.6185], ["Ca", 0.9858, 0.341, 0.6661], ["Ca", 0.3136, 0.9293, 0.5827], ["Ca", 0.6883, 0.4883, 0.4757], ["O", 0.8787, 0.0476, 0.5917], ["O", 0.889, 0.3905, 0.6077], ["Ca", 0.8423, 0.0168, 0.6579], ["O", 0.3348, 0.5298, 0.6525], ["Ca", 0.9052, 0.6499, 0.8041], ["O", 0.637, 0.8821, 0.9074], ["O", 0.056, 0.5557, 0.5765], ["Hf", 0.0358, 0.0311, 0.5579], ["Ca", 0.9017, 0.2539, 0.4782], ["O", 0.5038, 0.7899, 0.6885], ["O", 0.82, 0.708, 0.888], ["Hf", 0.4583, 0.3718, 0.8564], ["O", 0.5787, 0.5655, 0.7392], ["Ca", 0.6729, 0.481, 0.5926], ["O", 0.9686, 0.7505, 0.6226], ["Ca", 0.8686, 0.8864, 0.7571], ["O", 0.1918, 0.0257, 0.9638], ["Ca", 0.169, 0.0758, 0.6511], ["O", 0.0063, 0.9843, 0.6937], ["Ca", 0.2207, 0.2005, 0.9335], ["O", 0.3294, 0.558, 0.9936], ["O", 0.7518, 0.5805, 0.6491], ["O", 0.7163, 0.5137, 0.9531], ["O", 0.368, 0.0637, 0.6352], ["O", 0.0118, 0.544, 0.6682], ["Ca", 0.3366, 0.9651, 0.4846], ["Ca", 0.5464, 0.1072, 0.7976], ["Hf", 0.6076, 0.8928, 0.7159], ["O", 0.9699, 0.7938, 0.9557], ["O", 0.4081, 0.2595, 0.8107], ["O", 0.486, 0.3825, 0.5991], ["O", 0.8727, 0.1874, 0.6933], ["O", 0.4438, 0.878, 0.5329], ["Ca", 0.2452, 0.2874, 0.7506], ["O", 0.012, 0.2127, 0.9527], ["Ca", 0.221, 0.2029, 0.5096], ["O", 0.4524, 0.2761, 0.706], ["O", 0.1372, 0.6259, 0.4277], ["O", 0.9308, 0.6921, 0.7425], ["Ca", 0.675, 0.228, 0.7086], ["O", 0.6299, 0.3575, 0.8669], ["O", 0.2358, 0.1851, 0.4471], ["Ca", 0.1838, 0.6434, 0.6445], ["Hf", 0.0767, 0.3825, 0.8352], ["O", 0.0569, 0.4633, 0.8902], ["Ca", 0.8221, 0.8397, 0.5761], ["O", 0.6226, 0.8841, 0.5946], ["O", 0.5167, 0.9685, 0.4499], ["Hf", 0.7597, 0.8657, 0.8585], ["Ca", 0.8392, 0.9353, 0.4842], ["Ca", 0.9263, 0.5392, 0.5248], ["O", 0.3061, 0.3671, 0.5397], ["O", 0.9219, 0.2989, 0.8488], ["O", 0.6421, 0.004, 0.8433], ["O", 0.9685, 0.8847, 0.5336], ["O", 0.323, 0.79, 0.4447], ["Ca", 0.6243, 0.7369, 0.6395], ["O", 0.6746, 0.7927, 0.7604], ["O", 0.8732, 0.3753, 0.9823], ["Hf", 0.5621, 0.7564, 0.5478], ["O", 0.0598, 0.517, 0.8013], ["O", 0.6328, 0.1291, 0.9794], ["Ca", 0.0931, 0.5425, 0.731], ["O", 0.8629, 1.0, 0.8859], ["O", 0.7543, 0.1136, 0.5025], ["Ca", 0.3946, 0.4844, 0.4866], ["O", 0.8099, 0.629, 0.5702], ["Hf", 0.4724, 0.2853, 0.5502], ["Ca", 0.508, 0.5103, 0.9586], ["Ca", 0.5608, 0.0558, 0.6221], ["O", 0.7669, 0.842, 0.6898], ["Ca", 0.3562, 0.3376, 0.6498], ["Ca", 0.4858, 0.8803, 0.8621], ["Ca", 0.6838, 0.0667, 0.9105], ["O", 0.2554, 0.4266, 0.8493], ["O", 0.3824, 0.3686, 0.422], ["O", 0.2729, 0.7331, 0.5923], ["Ca", 0.8097, 0.2264, 0.5622], ["O", 0.4245, 0.4952, 0.9011], ["O", 0.3519, 0.0031, 0.8254], ["Ca", 0.9908, 0.001, 0.9379], ["Hf", 0.2791, 0.1541, 0.8429], ["Ca", 0.5958, 0.1984, 0.4718], ["Ca", 0.375, 0.5565, 0.5888], ["Ca", 0.6665, 0.577, 0.8713], ["Ca", 0.6016, 0.0182, 0.5338], ["O", 0.6503, 0.2586, 0.7699], ["Ca", 0.9747, 0.092, 0.8377], ["O", 0.6153, 0.7475, 0.841], ["O", 0.6957, 0.8366, 0.5203], ["O", 0.743, 0.3162, 0.4402], ["O", 0.9753, 0.0664, 0.4506], ["O", 0.6176, 0.1408, 0.4091], ["Ca", 0.0918, 0.3557, 0.5812], ["O", 0.555, 0.7029, 0.9656], ["Hf", 0.5786, 0.6598, 0.7888], ["O", 0.7245, 0.6964, 0.4462], ["O", 0.4337, 0.1412, 0.5159], ["O", 0.6281, 0.0494, 0.6833], ["O", 0.5469, 0.3694, 0.5072], ["Ca", 0.7518, 0.3523, 0.814], ["O", 0.5087, 0.6337, 0.5101], ["O", 0.192, 0.7109, 0.7063], ["Ca", 0.4042, 0.0901, 0.699], ["O", 0.1424, 0.1164, 0.8791], ["O", 0.9778, 0.4587, 0.4568], ["Ca", 0.2918, 0.5811, 0.8046], ["O", 0.1533, 0.2713, 0.6359], ["O", 0.1508, 0.2367, 0.8099], ["O", 0.2177, 0.4117, 0.9509], ["O", 0.7333, 0.5534, 0.8096], ["Hf", 0.2423, 0.5097, 0.8995], ["O", 0.5509, 0.6387, 0.5913], ["O", 0.368, 0.2315, 0.8866], ["O", 0.6079, 0.1808, 0.574], ["O", 0.4871, 0.988, 0.7484], ["Ca", 0.4925, 0.3928, 0.7584], ["O", 0.5236, 0.5478, 0.4385], ["Ca", 0.3823, 0.6266, 0.7091], ["Ca", 0.529, 0.7507, 0.4571], ["O", 0.1993, 0.0152, 0.53], ["O", 0.4849, 0.5116, 0.8187], ["Ca", 0.758, 0.636, 0.7129], ["O", 0.2078, 0.1017, 0.7231], ["O", 0.1025, 0.6021, 0.9762], ["O", 0.2954, 0.4822, 0.7507], ["O", 0.8733, 0.8733, 0.42], ["Hf", 0.0177, 0.1339, 0.7276], ["Ca", 0.0121, 0.6741, 0.9052], ["Ca", 0.3217, 0.9008, 0.7676], ["O", 0.7982, 0.977, 0.965], ["O", 0.0616, 0.3131, 0.7279], ["O", 0.3731, 0.8799, 0.9829], ["O", 0.8857, 0.8445, 0.8188], ["Ca", 0.0069, 0.7822, 0.6873], ["O", 0.0266, 0.2077, 0.5388], ["O", 0.4107, 0.7317, 0.7842], ["Ca", 0.9122, 0.3472, 0.9138], ["Ca", 0.7418, 0.775, 0.9476], ["Ca", 0.0941, 0.7575, 0.5703], ["O", 0.8095, 0.3901, 0.52], ["O", 0.1224, 0.9627, 0.6016], ["O", 0.9478, 0.0692, 0.774]]}, "definitions": "The barrier for holes is the channel's valence edge less the insulator's, and that for electrons is the insulator's conduction edge less the channel's. By our own rule, the glass's valence edge passes over one filled level for every 20 anions, which in oxides usually puts it 0.2 to 0.7 eV under the highest, and with nitrogen can put it further. Its conduction edge passes over up to as many empty levels that are spread over fewer than ten atoms.", "run_times": ["r²SCAN and HSE06 on the channel's crystal in our DFT code (8 atoms): 227 s on 16 vCPUs (AMD EPYC).", "melt, quench and vibrations of the glass with PET-MAD, 6 runs (110 atoms): 959 to 2,317 s each on 4 vCPUs (AMD EPYC, Intel Xeon).", "r²SCAN relaxation of the glass in our DFT code, 6 runs (110 atoms): 158 to 1,323 s each on 16 vCPUs (AMD EPYC, Intel Xeon).", "levels of the glass in our DFT code, once with HSE06 and twice with dielectric-dependent PBE0, 6 runs (110 atoms): 441 to 880 s each on 16 vCPUs (AMD EPYC, Intel Xeon).", "melt and quench of the insulator on the channel with PET-MAD, 10 runs (236 atoms): 836 to 1,448 s each on 16 vCPUs (AMD EPYC, Intel Xeon).", "r²SCAN relaxation of the stack in our DFT code, 10 runs (236 atoms): 307 to 1,165 s each on 16 vCPUs (AMD EPYC, Intel Xeon)."]}